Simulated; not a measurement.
{"formula": "BaCaMg2Sn2", "space_group": "P-3m1", "property": "orbital make-up of the electronic states", "method": {"name": "r²SCAN, with Löwdin's projections of the states", "program": "our DFT code", "known_error": "In our tests on 61 crystals, our DFT code and VASP agreed within 0.05 eV on a centre and 1 point on a share nine times in ten, but another choice of orbitals often changes a share by 10 to 60% of itself, and typically moves a centre by 0.1 eV, or by 0.3 for an early metal's d and 0.7 for a metal's p."}, "notes": ["Our DFT code projects the states on free atoms' orbitals, made orthogonal by Löwdin's method, and our own script averages over energy, so counts and shares are approximate.", "A shell's centre is the mean energy of the middle 80% of its filled states, over all its element's atoms, and its marks are the means around their 10% and 90% points. Its count includes its share of the bonds, so a formally empty shell has one too.", "Energies are from the Fermi level, and states are counted down to −17 eV. A shell may have gaps between its marks, so its centre is a mean and needn't be a level. Weight in a distant band can pull a mark far out, and the centre too.", "Densities of states are of both spins, and are converged to about 5%, except beside narrow peaks and in dips. Those at the Fermi level are averaged over about 0.1 eV, so beside a steep edge they take in its tail.", "The rest of the states lies in shells that aren't named, such as most elements' outer s, or in no orbital, as between the atoms. Most metals' empty p shells aren't projected on, so their neighbours' counts and shares take in part of that weight.", "The empty d shells of Ba and Ca are projected on for the shares, and not for the counts.", "The d shells of Ba and Ca are wide enough to take in part of the neighbours' states, so their weight at the Fermi level can be too high.", "These states are calculated without spin–orbit coupling, which would split Ba 5p and Sn 5p."], "structure": {"cell": {"a": 4.988, "c": 8.431}, "sites": [["Ba", "1a", 0, 0, 0], ["Ca", "1b", 0, 0, 0.5], ["Mg", "2d", "1/3", "2/3", 0.3276], ["Sn", "2d", "1/3", "2/3", 0.7213]], "relaxed_in": "r²SCAN", "starting_structure": "a calculated one from the Alexandria database"}, "values": {"filled_shells": {"Ba 5p": {"electrons_per_atom": 6.0, "centre_eV": -14.09, "lower_mark_eV": -14.2, "upper_mark_eV": -14.0}, "Sn 5s": {"electrons_per_atom": 1.7, "centre_eV": -7.36, "lower_mark_eV": -8.0, "upper_mark_eV": -5.0}, "Sn 5p": {"electrons_per_atom": 4.5, "centre_eV": -1.89, "lower_mark_eV": -3.6, "upper_mark_eV": -0.7}}, "states_at_the_fermi_level_per_eV_per_atom": 0.13, "mean_states_per_eV_per_atom_in_ranges_from_the_fermi_level": {"−1.5 to 0 eV": 0.48, "−0.3 to 0 eV": 0.12, "0 to 0.3 eV": 0.14, "0 to 1.5 eV": 0.4}, "shares_at_the_fermi_level_percent": {"Sn 5p": 33, "Ba 5d": 31, "Ca 3d": 13, "Sn 5s": 2, "the rest": 22}, "states_at_the_fermi_level_per_eV_per_atom_of_its_element": {"Ba 5d": 0.24, "Ca 3d": 0.1, "Sn 5s": 0.006, "Sn 5p": 0.13}}, "ground_state": {"method": "r²SCAN", "program": "our DFT code", "energy_above_hull_meV_per_atom": 36, "magnetic_order": "none"}, "notes_on_the_results": {"notes": ["Within 1.5 eV of the Fermi level the density of states, per eV and atom and averaged over about 0.1 eV, is highest (1.00) at −1.45 eV. It stays above half of that from −2.03 to −0.63 eV, which reaches beyond those 1.5 eV. Within 1.5 eV of the Fermi level it is lowest (0.12) at −0.15 eV."]}, "run_times": {"this_property": ["Our DFT code, r²SCAN single point with density of states, 2 runs (6 atoms, 320 k-points, 1,800-point k-mesh for the density of states): 13 to 14 s each on 16 vCPUs (AMD EPYC).", "Of these, the runs added for the analysis of the shells (methods run: r²SCAN) used 3.5 vCPU-minutes.", "Of these, the runs added for the analysis of the Fermi level (methods run: r²SCAN) used 3.7 vCPU-minutes.", "A calculation may also rest on runs that weren't added for it."]}}